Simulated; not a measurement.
{"formula": "YbMn2Si2", "space_group": "I4/mmm", "property": "magnetic ground state among collinear orders", "method": {"name": "r²SCAN", "program": "dft", "known_error": "On metals of V to Ni other than oxides and halides in our tests, it told rightly whether a magnet has a net moment or is an antiferromagnet in 82 of 96, made strong magnets' net moments 14% too large on average, and gave moments to 13 of 22 that have no magnetic order."}, "notes": ["The moments are spins alone, and a site's is that within a sphere whose radius is about 0.4 of its atom's shortest bond.", "The values with spin–orbit coupling rest on a further run, with no atom moved and the spins started along c. All the others leave it out.", "r²SCAN binds trivalent Yb too weakly, by about 0.6 eV for each Yb atom beyond its usual error, and divalent YbCl₂ by 0.4, in our tests against measurement. It also puts Yb's filled 4f levels too high, which narrows the gap of a compound of divalent Yb or closes it.", "r²SCAN can give a metal moments that are too large, or that the real one lacks, and can choose the wrong order.", "r²SCAN's large moments on Mn made several metals' volumes over 5% too large in our tests."], "caution": "Some of these results are doubtful; see the notes after them.", "structure": {"cell": {"a": 4.003, "c": 10.434}, "sites": [["Yb", "2a", 0, 0, 0], ["Mn", "4d", 0, 0.5, 0.25], ["Si", "4e", 0, 0, 0.3857]], "relaxed_in": "r²SCAN", "starting_structure": "a calculated one from the Materials Project"}, "values": {"magnetic_order": "antiferromagnetic", "kind_of_order_is_decided_in_this_method": true, "net_moment_μB_per_formula_unit": 0.0, "site_moments_μB": {"Mn": [3.28, -3.28]}, "with_spin_orbit": {"sizes_of_spin_moments_μB": {"Mn": 3.28}}, "without_it_on_the_same_k_points": {"sizes_of_spin_moments_μB": {"Mn": 3.29}}, "list_of_orders": [{"order": "the ground state's order (spins opposed in all of the Mn–Mn pairs at 2.83 Å and all at 5.22 Å)", "energy_meV_per_magnetic_atom": -157}, {"order": "spins opposed in all of the Mn–Mn pairs at 2.83 Å and none at 5.22 Å", "energy_meV_per_magnetic_atom": -42}, {"order": "spins opposed in half of the Mn–Mn pairs at 2.83 Å and none at 5.22 Å", "energy_meV_per_magnetic_atom": -10.9}, {"order": "parallel spins", "energy_meV_per_magnetic_atom": 0}]}, "measured": ["The measured magnetic order of its Mn atoms is antiferromagnetic (quoted by Nirmala et al., arXiv:cond-mat/0501450, 2005).", "A real order can be non-collinear, or repeat over a longer distance than any of the few arrangements that are calculated."], "ground_state": {"method": "r²SCAN", "program": "dft", "energy_above_hull_meV_per_atom": 0}, "notes_on_the_results": {"notes": ["By their coarse meshes of k-points, the list's energies can be several meV off.", "Spins are opposed in all of the Mn–Mn pairs at 2.83 Å and in none at 4.00 Å. The spins form alternating (101) layers, 1.9 Å apart.", "This is the lowest state found from 22 collinear starts. The list's distances and energies, per Mn, are from rougher runs with fewer k-points, on one structure close to the final one. With the two compared states relaxed and with the full k-points, this state lies 115 meV per Mn below parallel spins. The list leaves out further states, from +4.3 up.", "Spin–orbit coupling takes the ground state's density of states at the Fermi level from 0.56 to 0.90 per eV per atom. So large a change may come from a sharp peak, and is then unreliable."]}}